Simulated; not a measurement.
{"formula": "Ba2GaRuO6", "space_group": "Fm-3m", "property": "magnetic ordering temperature, exchange couplings and magnons", "method": {"name": "r²SCAN linear response, with a classical Monte Carlo", "program": "The DFT code and UppASD 6.0.2", "known_error": "On insulators it came within a fifth of the measured ordering temperature for 10 of 16 in our first test, but within a quarter for only 3 of 11 in a second, where it gave 0.5 to 5 times the measured one."}, "notes": ["These values belong to the calculated collinear order, which may well not be the real one, and another order would have others.", "The spins are turned slightly, with all the electrons free to relax, and the energy is mapped on E = −Σ J e·e over pairs of unit vectors, so a positive J favours parallel spins.", "The response is on a k-mesh of 108 points, with 212 empty bands and a smearing of 0.05 eV.", "The model leaves out anisotropy, which can hold a collinear order against a small gain.", "The Curie–Weiss temperature is much rougher than an ordering temperature, and can have the wrong sign where couplings compete.", "A coupling's neighbours are the number of such pairs that an atom of its first site has, on average.", "With the same couplings, quantum spins S would have mean-field and Curie–Weiss temperatures (S + 1)/S times as large as these classical ones.", "The remaining notes are on the crystal's structure and ground state.", "r²SCAN can choose the wrong magnetic order, or give one to a crystal that really has none."], "caution": "Some of these results are doubtful; see the notes after them.", "values": {"neel_temperature_K": null, "mean_field_temperature_K": null, "curie_weiss_temperature_K": -228, "model_keeps_the_order": false, "magnon_bandwidth_meV": null, "mean_spins_with_what_they_induce_μB": {"Ru": 2.91}, "chief_couplings": [{"pair": "Ru–Ru", "distance_Å": 5.65, "neighbours": 12, "spins": "67% opposed", "J_meV": -5.03}, {"pair": "Ru–Ru", "distance_Å": 7.98, "neighbours": 6, "spins": "parallel", "J_meV": 0.28}, {"pair": "Ru–Ru", "distance_Å": 9.78, "neighbours": 24, "spins": "67% opposed", "J_meV": -0.01}]}, "structure": {"cell": {"a": 7.984}, "sites": [["Ba", "8c", 0.25, 0.25, 0.25], ["Ga", "4a", 0, 0, 0], ["Ru", "4b", 0.5, 0.5, 0.5], ["O", "24e", 0.2524, 0, 0]], "relaxed_in": "r²SCAN", "starting_structure": "a calculated one from the Alexandria database"}, "ground_state": {"method": "r²SCAN", "program": "dft", "energy_above_hull_meV_per_atom": 8, "magnetic_order": "antiferromagnetic"}, "notes_on_the_results": {"notes": ["In this calculation it is an insulator. The moment on O (0.14 μB) counts as induced, and not as a spin.", "All of one atom's couplings add up to: Ru +15.2 meV. In such a sum each counts as positive where it favours this order. The model fades them out between 7 and 14 Å, and each sum is of the faded ones, though the chief couplings are given whole. Pairs that the crystal's symmetry relates have different couplings in this order, which no Heisenberg model on a rigid lattice would give. The couplings are therefore averaged, and then add up to: Ru +21.8 meV. In the model, parallel spins lie 40 meV per spin above this order, with the structure held.", "In the model this order is stable against every small turn, so no spiral, canting or other order lies lower. That is for the averaged couplings. With those that were calculated, a small turn lowers this order's energy markedly, so a canted state or another order may lie lower.", "In a classical Monte Carlo (UppASD) it orders at 34 K, against 84 K in mean field. Couplings that oppose this order cancel 48% of those that favour it. The Monte Carlo's figure is sensitive to errors in that share.", "Magnons, by UppASD's linear spin-wave theory without anisotropy: their band is 28 meV wide, and long waves travel at 17 km/s in the fastest direction and 4.1 in the slowest.", "Since the couplings that were calculated leave this order far from stable, neither its ordering temperatures nor its magnons count as values.", "In our tests this response put near neighbours' couplings up to about 4 meV too far in favour of the order that it started from. With couplings as weak as these, that can decide whether the order is stable, and raise its temperature and its magnons' energies and speeds.", "The remaining notes are on the crystal's structure and ground state.", "Without a U, the gap in r²SCAN of a compound with moments on an open d shell can be several times too narrow.", "The ground state leaves out spin–orbit coupling, which is strong on Ru, and can change or remove the moments, and with them the order and any gap."]}, "run_times": {"this_property": ["r²SCAN single point (20 atoms, 64 k-points, spin-polarised, light settings): 16 s on 4 vCPUs (AMD EPYC).", "r²SCAN single point with exchange couplings (20 atoms, 108 k-points, spin-polarised): 2.7 min on 16 vCPUs (AMD EPYC).", "UppASD, classical Heisenberg Monte Carlo temperature scan with the model's ground state and spin waves (2 spins and 86 couplings per cell, supercells of some thousands of spins): 31 s on 16 vCPUs (AMD EPYC).", "Together these used 53 vCPU-minutes."]}}